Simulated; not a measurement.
{"about": "The threshold displacement energy is the least kinetic energy that one atom of a crystal has to be given for a defect to be left behind. It decides which ions and electrons damage the crystal in plasma etching, ion implantation and electron microscopy, and it depends strongly on the direction of the kick. This record gathers one atom's thresholds in all the directions that were calculated, each of which has a record of its own. Simulators of implantation and radiation damage take the mean over directions. The damage may be among any of the crystal's elements, and not only the struck one.", "case": "Sb, bonded to 6 Te, in Sb2Te3 (tetradymite structure)", "method": "Born–Oppenheimer molecular dynamics in r²SCAN, in VASP (plane waves to 300 eV, the PAW files Sb, Te, one mean-value k-point, no spin, and Gaussian smearing of 0.1 eV), in a cell of 140 atoms at the lattice constants of r²SCAN+rVV10. One atom of the relaxed crystal is given the kick, and our own velocity Verlet integrator moves the atoms on VASP's forces. Friction on the half of the atoms that lie farthest from the kick stands in for the rest of the crystal. A trajectory ends once every atom is back on a site of its own element, though not necessarily its first one, or once the damage has stopped changing. What is left is then relaxed, and counts as damage if an atom is still out of place and the cell lies over 0.5 eV above the perfect one. The kick is raised in strides of 20%, or more while no atom gets far, and the first stride that leaves damage is halved. Where an atom first went over 1.8 bonds and came back, at under two thirds of the threshold, the kicks 9.5% on either side are tried too. This is the bulk crystal, in which the next layer stops an atom that would leave a monolayer.", "limits": "The nuclei are classical and start at rest, with no thermal or zero-point motion, which would blur the threshold. The electrons stay in their lowest state without spin, so excited states and doping play no part. The cell as a whole is neutral, though a vacancy and an interstitial in it can take opposite charges. Damage counts as lasting if it's still there at the end, however small the barrier to its healing, so much of it may not survive at room temperature. A stronger kick doesn't always leave more damage, and a narrow window of damage can be missed between the kicks that were tried, or below them.", "tests_of_the_method": "The cell's size, the friction and the rules for ending a trajectory were tested without DFT, on 180 thresholds in eight classical models of Si, diamond, SiC, GaN, CdTe, quartz and MgO, against longer runs in cells of about 4,000 atoms with no friction, and with the damage relaxed in both. Of the thresholds for any damage, 60% were the same and 86% within 20%, but 8% differed by over a factor of 1.5, and those for a vacancy and an interstitial did about as well. In the same models a search in steps of 9.5% found a lower window of damage in a tenth of the cases, a median 30% lower. The PAW files' errors at short range are from two free atoms' energy in r²SCAN, in VASP at 400 eV, less that with all electrons, in PySCF. Of 24 relaxed vacancy–interstitial pairs that were drawn at random (in Al2O3, AlN, GaAs, Ge, MgO, Si3N4, SiC, SiGe, SiO2), and run for 0.5 ps at about 250 K, 24 lasted. ", "lab_check": "In crystals of this sort these thresholds haven't been checked against measurements. In oxides, the same method's least thresholds for O came out 60% and 72% under two measured ones.", "crystal_in_r²SCAN": {"name": "Sb2Te3 (tetradymite structure)", "axes_in_which_directions_are_indexed_Å": {"a": [4.286, 0.0, 0.0], "b": [-2.143, 3.712, 0.0], "c": [0.0, 0.0, 31.085]}, "volume_per_atom_Å³": 32.96, "masses_Da": {"Sb": 121.76, "Te": 127.6}, "shortest_distance_between_the_supercell's_images_Å": 17.2, "the_struck_atom's_bonds_Å": {"Te": [3.0, 3.0, 3.01, 3.17, 3.17, 3.18]}, "note": "The cell, and so its axes and volume, are r²SCAN+rVV10's.", "the_struck_atom's_Bader_charge": 0.59, "mean_Bader_charges": {"Sb": 0.59, "Te": -0.39}}, "threshold_in_r²SCAN_for_any_lasting_damage": {"least_found": {"eV": 4.19, "direction": "about 3° off [0 0 0 1], 53° from pointing at a bonded neighbour"}, "mean_over_random_directions": {"eV": 14.4, "standard_error_eV": 3.6, "standard_error_as_percent": 25, "directions": 6}}, "threshold_in_r²SCAN_for_a_vacancy_and_an_interstitial": {"least_found": {"eV": 4.19, "direction": "about 3° off [0 0 0 1], 53° from pointing at a bonded neighbour"}, "mean_over_random_directions": {"eV": 15.9, "standard_error_eV": 3.4, "standard_error_as_percent": 22, "directions": 6}}, "by_direction_in_r²SCAN": [{"direction": "about 3° off [0 0 0 1], 53° from pointing at a bonded neighbour", "unit_vector": [-0.051, 0.008, 0.999], "for_any_lasting_damage_eV": 4.19, "for_a_vacancy_and_an_interstitial_eV": 4.19, "doubts": ["Some of these results are doubtful; see the notes after them."], "notes_on_the_results": {"doubts": ["At 4.38 eV an atom ends 0.86 bonds from its own site, close to where that site would count as empty or not, so the threshold for a vacancy may rest on our choice of that limit."]}}, {"direction": "about 3° off [0 0 0 −1], 49° from pointing at a bonded neighbour", "unit_vector": [-0.035, 0.038, -0.999], "for_any_lasting_damage_eV": 6.04, "for_a_vacancy_and_an_interstitial_eV": 6.04, "note": "In this direction the damage was watched three times as long as in others, since that of one kick had healed, or seemed to change, after the usual time.", "doubts": ["Some of these results are doubtful; see the notes after them."], "notes_on_the_results": {"doubts": ["At 6.31 eV an atom ends 0.83 bonds from its own site, close to where that site would count as empty or not, so the threshold for a vacancy may rest on our choice of that limit."]}}, {"direction": "about 3° off [1 1 −2 0], 43° from pointing at a bonded neighbour", "unit_vector": [0.523, 0.851, 0.045], "for_any_lasting_damage_eV": 7.24, "for_a_vacancy_and_an_interstitial_eV": 7.24, "doubts": ["Some of these results are doubtful; see the notes after them."], "notes_on_the_results": {"doubts": ["At 7.57 eV an atom ends 0.86 bonds from its own site, close to where that site would count as empty or not, so the threshold for a vacancy may rest on our choice of that limit."]}}, {"direction": "about 3° off [1 0 −1 0], 42° from pointing at a bonded neighbour", "unit_vector": [0.859, 0.51, 0.051], "for_any_lasting_damage_eV": 9.52, "for_a_vacancy_and_an_interstitial_eV": 9.52, "doubts": ["Some of these results are doubtful; see the notes after them."], "notes_on_the_results": {"doubts": ["At 9.95 eV an atom ends 0.86 bonds from its own site, close to where that site would count as empty or not, so the threshold for a vacancy may rest on our choice of that limit."]}}, {"direction": "about 3° off the line of one of its bonds, towards that neighbour, 3° from pointing at a bonded neighbour", "unit_vector": [-0.677, -0.443, 0.588], "for_any_lasting_damage_eV": 21.6, "for_a_vacancy_and_an_interstitial_eV": 21.6, "note": "The site that is emptied is one of Te. In this direction the damage was watched three times as long as in others, since that of one kick had healed, or seemed to change, after the usual time."}, {"direction": "about 3° off the line of one of its bonds, away from that neighbour, 3° from pointing at a bonded neighbour", "unit_vector": [0.675, 0.43, -0.599], "for_any_lasting_damage_eV": 21.6, "for_a_vacancy_and_an_interstitial_eV": 21.6, "note": "The site that is emptied is one of Te."}, {"direction": "random direction 1, along [−0.49 −0.51 1 −0.26], 24° from pointing at a bonded neighbour", "unit_vector": [-0.302, -0.545, -0.782], "for_any_lasting_damage_eV": 12.5, "for_a_vacancy_and_an_interstitial_eV": 12.5, "doubts": ["Some of these results are doubtful; see the notes after them."], "notes_on_the_results": {"doubts": ["At 13.1 eV one of the 2 sites that count as empty has its own atom only 0.90 bonds away, so there may be one vacancy fewer."]}}, {"direction": "random direction 2, along [−1 0.13 0.87 0.07], 18° from pointing at a bonded neighbour", "unit_vector": [-0.879, -0.373, 0.297], "for_any_lasting_damage_eV": 31.1, "for_a_vacancy_and_an_interstitial_eV": 31.1}, {"direction": "random direction 3, along [−1 0.39 0.61 0.14], 19° from pointing at a bonded neighbour", "unit_vector": [-0.817, -0.106, 0.567], "for_any_lasting_damage_eV": 16.4, "for_a_vacancy_and_an_interstitial_eV": 16.4, "note": "In this direction the damage was watched three times as long as in others, since that of one kick had healed, or seemed to change, after the usual time.", "doubts": ["Some of these results are doubtful; see the notes after them."], "notes_on_the_results": {"doubts": ["At 17.2 eV an atom ends 0.84 bonds from its own site, close to where that site would count as empty or not, so the threshold for a vacancy may rest on our choice of that limit."]}}, {"direction": "random direction 4, along [−0.38 −0.62 1 0.15], 31° from pointing at a bonded neighbour", "unit_vector": [-0.308, -0.749, 0.587], "for_any_lasting_damage_eV": 7.24, "for_a_vacancy_and_an_interstitial_eV": 7.24, "doubts": ["Some of these results are doubtful; see the notes after them."], "notes_on_the_results": {"doubts": ["At 7.57 eV an atom ends 0.86 bonds from its own site, close to where that site would count as empty or not, so the threshold for a vacancy may rest on our choice of that limit."]}}, {"direction": "random direction 5, along [−0.07 1 −0.93 −0.04], 44° from pointing at a bonded neighbour", "unit_vector": [-0.059, 0.986, -0.158], "for_any_lasting_damage_eV": 8.69, "for_a_vacancy_and_an_interstitial_eV": 18.0, "note": "In this direction the damage was watched three times as long as in others, since that of one kick had healed, or seemed to change, after the usual time."}, {"direction": "random direction 6, along [−0.84 1 −0.16 −0.28], 14° from pointing at a bonded neighbour", "unit_vector": [-0.491, 0.391, -0.778], "for_any_lasting_damage_eV": 10.4, "for_a_vacancy_and_an_interstitial_eV": 10.4, "doubts": ["Some of these results are doubtful; see the notes after them."], "notes_on_the_results": {"doubts": ["At 10.9 eV an atom ends 0.86 bonds from its own site, close to where that site would count as empty or not, so the threshold for a vacancy may rest on our choice of that limit."]}}], "structures": {"about": "Lengths are in Å, positions are Cartesian, and atoms are counted from 0.", "primitive_cell": {"symbols": ["Sb", "Sb", "Te", "Te", "Te"], "cell": [[2.1429, 1.2372, 10.3616], [-2.1429, 1.2372, 10.3616], [0.0, -2.4744, 10.3616]], "positions": [[0.0, 0.0, 12.3389], [0.0, 0.0, 18.7458], [0.0, 0.0, 0.0], [0.0, 0.0, 6.6796], [0.0, 0.0, 24.4051]]}, "struck_atom_of_the_primitive_cell": 0, "supercell_in_primitive_vectors": [[-4, 1, 2], [0, 3, -4], [0, -4, 3]], "struck_atom_of_the_supercell": {"number": 0, "starts_at": [-2.148, -13.607, -8.38]}}, "run_times": ["a leg of a r²SCAN trajectory in VASP, 209 runs (140 atoms): 295 to 3,918 s each on 32 vCPUs (AMD EPYC, Intel Xeon).", "r²SCAN relaxation after a trajectory, in VASP, 28 runs (140 atoms): 257 to 2,623 s each on 32 vCPUs (AMD EPYC, Intel Xeon)."]}